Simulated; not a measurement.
{"formula": "Y6SnAs2Se3", "space_group": "C2/m", "property": "optical response and colour of a metal", "method": {"name": "r²SCAN+rVV10", "program": "dft", "known_error": "In our tests on 21 metals, its reflectance near 633 nm missed the measured one by 4 percentage points in the median, but by 19 to 28 in copper, TiN and AuAl₂, and in an earlier test by 38 in VN."}, "notes": ["The spectrum is that of independent particles, without local fields or spin–orbit coupling. The free electrons' damping isn't calculated, but taken as 0.1 eV. The transitions between bands are smeared by 0.1 eV, and their lifetimes, which would smooth peaks and dips, are left out.", "A reflectance is a flat surface's at normal incidence, and the colour is that of its mirror reflection in daylight. They and ε are means over polarisations. The film is free-standing and has that mean ε, and the sunlight is AM1.5G. The sphere is far smaller than the wavelength, and a value for a range is a mean over photon energy.", "The lowest plasmon is taken as the first energy at which ε₁ rises through zero with an ε₂ under 2, or under 5 if that zero is sharp. The strongest peak of energy loss can lie far higher. Over 8 eV ε₁ often grazes zero, so the plasmon can be many eV wide, and another zero could have counted. Its energy hasn't been tested against measurement."], "structure": {"cell": {"a": 18.031, "b": 4.134, "c": 8.292, "beta": 103.2}, "sites": [["Y", "4i", 0.1684, 0, 0.0937], ["Y", "4i", 0.1703, 0, 0.5766], ["Y", "4i", 0.497, 0, 0.7441], ["Sn", "2a", 0, 0, 0], ["As", "4i", 0.3323, 0, 0.6645], ["Se", "2c", 0, 0, 0.5], ["Se", "4i", 0.3334, 0, 0.1681]], "relaxed_in": "r²SCAN+rVV10", "starting_structure": "a calculated one from the Alexandria database"}, "values": {"unscreened_plasma_energy_of_free_electrons_eV": 3.96, "least_unscreened_plasma_energy_over_polarisations_eV": 3.79, "polarisation_of_plasmon_and_onset": "none, as they are those of the mean ε", "lowest_plasmon_eV": 16.18, "interband_onset_eV": null, "reflectance_percent": {"450 nm": 30, "550 nm": 28, "633 nm": 30, "650 nm": 30}, "permittivity_at_633_nm": {"ε1": 5.0, "ε2": 7.1}, "interband_ε2": {"0.5 eV": 8.6, "0.75 eV": 4.8, "1 eV": 3.5, "1.25 eV": 3.8, "1.5 eV": 5.4, "2 eV": 6.9, "3 eV": 7.6, "5 eV": 7.6}, "colour_CIELAB": {"L*": 61, "a*": 2, "b*": -2, "C*": 2}, "sunlight_absorbed_by_an_opaque_piece_percent": 62, "daylight_through_a_10_nm_film_percent": 52, "width_of_hyperbolic_range_eV": 0.0, "absorption_of_a_small_sphere_in_water_um2_per_um3": {"400 to 700 nm": 14, "700 to 1350 nm": 14}, "mean_interband_ε2_from_800_to_2500_nm": 4.7}, "ground_state": {"method": "r²SCAN+rVV10", "program": "dft", "energy_above_hull_meV_per_atom": 17, "magnetic_order": "none"}, "notes_on_the_results": {"notes": ["The free electrons' plasma energy is 3.96 eV (4.1 along b, 4.0 at 34° from a and 3.8 at 21° from c). The mean ε₁ first rises through zero at 1.22 eV, but with an ε₂ of 4.5 that is too damped to count as a plasmon. With such a loss a zero counts only if its width is under a fifth of its energy, and this one's width is 0.39 eV. The lowest zero that is sharp, or has little loss, is the plasmon at 16.18 eV.", "Up to 8 eV, the mean ε₂ of the transitions between bands has a local peak of 8.3 at 5.2 eV. It is already over 1 at 0.3 eV, the lowest energy that is looked at, so no onset is given. A clear window, in which it stays under 1 just above the plasmon, is looked for only where the plasmon lies under 5 eV.", "At 633 nm, depending on the polarisation, the reflectance runs from 29 to 32%, a contrast of 4 points by the unrounded values.", "Between 0.5 and 5 eV, a small sphere of it in water absorbs with its most prominent peak at 1.12 eV, where its cross-section for each volume is 24 μm² per μm³ and ε is −3.1 + 3.9i for the polarisation that absorbs most. By 5 eV that cross-section has risen further, to 41. The sphere's plasmon needs ε₁ near −3.5 and a small ε₂.", "From 6.27 eV to 6.93 eV, ε₁ is negative for one polarisation and positive for another, and that is the widest of several such stretches. But to count as hyperbolic it has to be larger in size than ε₂ in both, and no such range is 0.05 eV wide. Within that stretch it comes nearest at 6.61 eV, where ε is −1.1 + 7.5i along b and 1.0 + 7.3i at 37° from a."]}, "run_times": {"this_property": ["r²SCAN+rVV10 single point with independent-particle optics (12 atoms, 240 k-points, 120-point k-mesh for the optics, 195 bands, k·p interpolation between the k-points): 60 s on 16 vCPUs (AMD EPYC)."]}}